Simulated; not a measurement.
{"formula": "HfSe2", "space_group": "P-3m1", "property": "quasiparticle band gap", "method": {"name": "G₀W₀ from r²SCAN, without phonons or spin–orbit coupling, but for the values that name the coupling", "program": "dft", "known_error": "In our tests on nine chalcogenides, nitrides and silicides of early transition metals, G₀W₀ from r²SCAN missed the measured gap by 0.15 eV on average, and was usually too wide."}, "notes": ["For the gap with spin–orbit coupling, each band edge is moved as the coupling moves it in r²SCAN.", "The DFT code gives the quasiparticle levels, and our own scripts extrapolate them in plane waves and k-points and interpolate them onto a denser mesh of k-points.", "Coordinates of k are in the reciprocal axes of the conventional cell."], "structure": {"cell": {"a": 3.752, "c": 6.207}, "sites": [["Hf", "1a", 0, 0, 0], ["Se", "2d", "1/3", "2/3", 0.2511]], "relaxed_in": "r²SCAN+rVV10", "starting_structure": "a calculated one from the Materials Project"}, "values": {"band_gap_eV": 1.5, "gap_type": "indirect", "valence_top_at": "Γ", "conduction_bottom_at": "L", "least_direct_gap_eV": 2.52, "least_direct_gap_at": "near k = (0, 0.29, 0.22)", "numerical_error_eV": 0.06, "quasiparticle_weight_at_valence_top": 0.77, "quasiparticle_weight_at_conduction_bottom": 0.77, "gap_between_the_same_states_in_r²SCAN_eV": 0.81, "gap_between_the_same_states_with_bare_exchange_eV": 6.5, "band_gap_with_spin_orbit_eV": 1.32, "least_direct_gap_with_spin_orbit_eV": 2.28}, "measured": ["Measured: band gap 1.31 eV (20 K, transmittance and thermoreflectance).", "Measured: band gap 1.13 eV.", "Measured: band gap 1.1 eV.", "Measured: smallest direct gap 2.02 eV (1T, reflectivity)."], "ground_state": {"method": "r²SCAN+rVV10", "program": "dft", "energy_above_hull_meV_per_atom": 0, "band_gap_eV": 0.79, "band_gap_with_spin_orbit_eV": 0.61, "magnetic_order": "none"}, "notes_on_the_results": {"notes": ["G₀W₀ starts from r²SCAN without rVV10, whose gap on this structure is 0.81 eV.", "On 240 k-points, with the screening and the empty bands cut off at 100 eV, G₀W₀'s gap is an unconverged 1.30 eV. Extrapolating the mesh, from 144 and 240 points, changes that by +0.03 eV. Extrapolating the basis, by runs with harder PAW files and cutoffs of up to 400 eV on a coarser mesh, and by a remainder that is fitted to higher cutoffs in small cells, changes it by +0.17 eV. The numerical error is about ±0.06 eV, mostly from the basis."]}, "run_times": {"this_property": ["G₀W₀@r²SCAN quasiparticle energies with their ground state, 5 runs (3 atoms): from 6 s (2×2×2 k-mesh, 201 bands, 100 eV screening cutoff) to 7.0 min (2×2×2 k-mesh, 1,404 bands, 400 eV screening cutoff) on 4 vCPUs, summing to 13 min.", "G₀W₀@r²SCAN quasiparticle energies with their ground state (3 atoms, 240 k-points, 201 bands, 100 eV screening cutoff): 4.4 min on 16 vCPUs (AMD EPYC).", "r²SCAN+rVV10 single point with band energies (3 atoms, 320 k-points, bands at 47 k-points): 5 s on 4 vCPUs (AMD EPYC).", "r²SCAN single point, 2 runs (3 atoms): 2 s (144 k-points) and 4 s (600 k-points) on 4 vCPUs (AMD EPYC).", "r²SCAN single point with band energies, 3 runs (3 atoms, 320 k-points): from 3 s (bands at 15 k-points) to 7 s (bands at 207 k-points) on 4 vCPUs, summing to 14 s.", "r²SCAN+SOC single point with band energies (3 atoms, 243 k-points, with a search for the band edges): 57 s on 4 vCPUs (Intel Xeon).", "Together these used 2.1 vCPU-hours."]}}